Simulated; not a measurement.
{"formula": "YMg2MnH8", "space_group": "P-3m1", "property": "relaxed structure and formation energy", "method": {"name": "r²SCAN", "program": "dft", "known_error": "On compounds other than oxides and halides in our tests, it missed measured formation enthalpies by 0.06 eV per atom and volumes by 1.6% on average. Its competing phases and elements may have used any of our builds. Put on one zero, their energies agreed within 0.13 meV per atom in nine of ten, but about one magnetic run in fifty ended in another state."}, "notes": ["A learned potential took the relaxation's first steps, and DFT finished it. No distortion of lower symmetry was looked for, except any that an order of spins or orbitals brings, so the crystal may be unstable against one.", "The hull is built from a list of measured and predicted phases of these elements, in the same method. Most of those were relaxed by a learned potential and then loosely by DFT, which in a few left the potential's cell as it was.", "In our tests the cohesive energies of 22 transition metals missed by 0.4 eV per atom on average, and a compound carries its elements' errors in proportion.", "The formation energy leaves out zero-point energy, which matters with so much hydrogen.", "A label such as H1 counts that element's sites, in the structure's order.", "Our list of phases has no other structure of this formula, so none was compared.", "The gap in r²SCAN is typically 20 to 30% too narrow, by our tests."], "structure": {"cell": {"a": 4.477, "c": 5.85}, "sites": [["Y", "1a", 0, 0, 0], ["Mg", "2d", "1/3", "2/3", 0.3795], ["Mn", "1b", 0, 0, 0.5], ["H", "2d", "1/3", "2/3", 0.044], ["H", "6i", 0.1647, 0.8353, 0.6675]], "relaxed_in": "r²SCAN", "before_relaxation": {"source": "a calculated one from the Alexandria database", "space_group": "P-3m1", "cell": {"a": 4.468, "c": 5.859}, "sites": [["Y", "1a", 0, 0, 0], ["Mg", "2d", "1/3", "2/3", 0.3759], ["Mn", "1b", 0, 0, 0.5], ["H", "2d", "1/3", "2/3", 0.0379], ["H", "6i", 0.166, 0.834, 0.6689]]}}, "values": {"formation_energy_eV_per_atom": -0.398, "energy_above_hull_meV_per_atom": 17, "cohesive_energy_eV_per_atom": 2.85, "band_gap_eV": 1.25, "gap_is_direct": false, "least_direct_gap_eV": 1.7, "density_g_per_cm3": 3.28, "volume_Å3_per_atom": 8.46, "magnetic_order": "none", "dimensions_of_bonding": 3, "is_polar": false, "nearest_neighbours_Å": {"Mn–H": 1.61, "Mg–H": 1.96, "Y–H": 2.33}, "neighbours": {"Y": "12 H (6 at 2.33 and 6 at 2.60 Å) [YH₁₂ icosahedron]", "Mg": "10 H (1 at 1.96, 3 at 2.13 and 6 at 2.26 Å)", "Mn": "6 H at 1.61 Å [MnH₆ octahedron, angles 87 to 93°]", "H1": "1 Mg at 1.96 Å and 3 Y at 2.60 Å", "H2": "1 Mn at 1.61 Å, 3 Mg (1 at 2.13 and 2 at 2.26 Å) and 1 Y at 2.33 Å"}, "shortest_distances_of_other_pairs_Å": {"Mg–Mn": 2.68, "Y–Mn": 2.92, "Mg–Mg": 2.94, "Y–Mg": 3.41}, "lowest_mixture_of_other_formulas": [{"formula": "Mg3MnH7", "space_group": "P6_3/mmc", "share_of_atoms": 0.611, "formation_energy_eV_per_atom": -0.282, "structure_is_from": "the Materials Project"}, {"formula": "YH3", "space_group": "P6_3cm", "share_of_atoms": 0.296, "formation_energy_eV_per_atom": -0.714, "structure_is_from": "the Materials Project"}, {"formula": "YMn2H6", "space_group": "F-43m", "share_of_atoms": 0.083, "formation_energy_eV_per_atom": -0.379, "structure_is_from": "our own calculations"}, {"formula": "Mn", "share_of_atoms": 0.009}], "energy_above_that_mixture_meV_per_atom": 17}, "notes_on_the_results": {"notes": ["Through its 12 H, Y shares faces with 6 Mg and 2 Mn, edges with 6 Y, and corners with 6 Mg. Through its 10 H, Mg shares faces with 3 Y, 3 Mg and 3 Mn, and corners with 3 Y and 6 Mg. Through its 6 H, Mn shares faces with 2 Y and 6 Mg.", "The formation energy is relative to hcp Y (ferromagnetic in r²SCAN, unlike the real metal; the moments lower that metal by about 40 meV per Y atom), hcp Mg, antiferromagnetic δ-Mn (lower in r²SCAN than its usual form) and H₂ molecules.", "No moments survive from a start with parallel spins.", "The band gap is indirect, from L to A. The least direct gap lies at A."]}, "run_times": {"relaxation_and_ground_state": ["The learned potential PET-OMat, first guess at the structure, which DFT may not use (12 atoms): 9 s on 4 vCPUs (AMD EPYC).", "r²SCAN single point, 2 runs (12 atoms): 7 s (100 k-points, spin-polarised) and 11 s (525 k-points) on 4 vCPUs (Intel Xeon).", "r²SCAN relaxation (12 atoms, 100 k-points, 7 steps): 8 s on 4 vCPUs (Intel Xeon).", "r²SCAN single point with band energies, 3 runs (12 atoms, 100 k-points): from 5 s (bands at 23 k-points) to 10 s (bands at 76 k-points) on 4 vCPUs (Intel Xeon), summing to 23 s.", "Together these used 3.9 vCPU-minutes."]}}